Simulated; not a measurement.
{"formula": "Fr2PuCl6", "space_group": "P-3m1", "property": "relaxed structure and formation energy", "method": {"name": "r²SCAN+rVV10", "program": "dft", "known_error": "On compounds of Pa to Cm in our tests, with or without rVV10, it missed over 50 measured formation enthalpies by 0.07 to 0.08 eV per atom and 147 volumes by 2.2% on average."}, "notes": ["DFT took every step of the relaxation. No distortion of lower symmetry was looked for, except any that an order of spins or orbitals brings, so the crystal may be unstable against one.", "The values with spin–orbit coupling rest on a further run, with no atom moved and the spins started along c. All the others leave it out. With Pa to Cm we haven't tested the coupling's effect on the formation energy against measurement, and it can differ much between functionals and between programs.", "The hull is built from a list of measured and predicted phases of these elements, in the same method. Most of those were relaxed by a learned potential and then loosely by DFT, which in a few left the potential's cell as it was.", "The density takes Pu's mass number as 244.", "Nearly all the compounds of Fr from which the hull is built are copies of like elements' compounds, so a missing competing phase is likelier than usual.", "A partly filled 5f shell has several states in r²SCAN, and a calculation can end in one that is up to 0.1 eV per atom above the lowest, with another gap and another ranking of the magnetic orders.", "The moments on plutonium are the spins alone, without the orbital moment, which opposes the spin and is usually as large or larger. The real moments on plutonium, and their order, may be quite different, or they may vanish.", "Francium and plutonium have no stable isotopes, so this crystal is radioactive.", "r²SCAN+rVV10 can choose the wrong magnetic order, or give one to a crystal that really has none."], "caution": "Some of these results are doubtful; see the notes after them.", "values": {"formation_energy_eV_per_atom": -2.327, "energy_above_hull_meV_per_atom": 0, "band_gap_eV": 1.24, "gap_is_direct": false, "least_direct_gap_eV": 1.29, "density_g_per_cm3": 5.13, "volume_Å3_per_atom": 32.47, "magnetic_order": "ferromagnetic", "kind_of_order_is_decided_in_this_method": false, "net_moment_μB_per_formula_unit": 4.0, "formation_energy_with_spin_orbit_eV_per_atom": -2.344, "band_gap_with_spin_orbit_eV": 1.32, "dimensions_of_bonding": 3, "is_polar": false, "nearest_neighbours_Å": {"Pu–Cl": 2.6, "Fr–Cl": 3.69}, "neighbours": {"Fr": "12 Cl (3 at 3.69, 6 at 3.72 and 3 at 3.78 Å) [FrCl₁₂ anticuboctahedron]", "Pu": "6 Cl at 2.60 Å [PuCl₆ octahedron]", "Cl": "1 Pu at 2.60 Å and 4 Fr (1 at 3.69, 2 at 3.72 and 1 at 3.78 Å)"}, "lowest_mixture_of_other_formulas": [{"formula": "PuCl4", "space_group": "C2/c", "share_of_atoms": 0.556, "formation_energy_eV_per_atom": -2.151, "structure_is_by_analogy": true}, {"formula": "FrCl", "space_group": "Pm-3m", "share_of_atoms": 0.444, "formation_energy_eV_per_atom": -2.266, "structure_is_by_analogy": true}], "energy_above_that_mixture_meV_per_atom": -125}, "structure": {"cell": {"a": 7.441, "c": 6.093}, "sites": [["Fr", "2d", "1/3", "2/3", 0.266], ["Pu", "1a", 0, 0, 0], ["Cl", "6i", 0.1658, 0.8342, 0.7573]], "relaxed_in": "r²SCAN+rVV10", "before_relaxation": {"source": "a guess, made by putting other elements into another crystal's structure, with its cell estimated from like compounds, by learned potentials and a fit to DFT's volumes", "space_group": "P-3m1", "cell": {"a": 7.589, "c": 6.181}, "sites": [["Fr", "2d", "1/3", "2/3", 0.2738], ["Pu", "1a", 0, 0, 0], ["Cl", "6i", 0.1665, 0.8335, 0.7646]]}}, "notes_on_the_results": {"notes": ["Another state ties with parallel spins, which are shown by convention.", "The formation energy is relative to bcc Fr (a calculated form, as the solid has never been made), distorted δ-Pu (not its usual form, antiferromagnetic in r²SCAN+rVV10, unlike the real metal) and Cl₂ molecules.", "Another structure of this formula, one built by analogy with a form of Rb₂PuCl₆, in space group P6_3mc, is level with the crystal, and has nearly the same volume.", "The relaxed crystal is itself among the listed phases, one built by analogy with a form of Cs₂PuCl₆.", "The magnetic order is undecided, since the lowest states are too close to rank with confidence.", "The magnetic order is in doubt, since the runs that ranked the orders may have filled the orbitals differently.", "The band gap is indirect, from Γ to A. Both edges of the gap belong to the majority spin. The least direct gap within one spin lies at Γ. r²SCAN puts the filled 5f levels of plutonium too high and the empty ones too low, so the real gap may be much wider than r²SCAN's, as it was by 1.5 to 2 eV in our tests of three dioxides."]}, "run_times": {"relaxation_and_ground_state": ["r²SCAN+rVV10 single point, 4 runs (9 atoms, spin-polarised): from 43 s (72 k-points, light settings) to 1.7 min (150 k-points) on 4 vCPUs (Intel Xeon), summing to 4.7 min.", "r²SCAN+rVV10 single point, 7 runs (spin-polarised): from 29 s (18 atoms, 36 k-points, light settings) to 10 min (18 atoms, 72 k-points) on 16 vCPUs (Intel Xeon), summing to 18 min.", "r²SCAN+rVV10 relaxation, 5 runs (spin-polarised): from 54 s (9 atoms, 80 k-points, 2 steps) to 15 min (18 atoms, 18 k-points, 6 steps) on 16 vCPUs (Intel Xeon), summing to 21 min.", "r²SCAN+rVV10 single point with band energies, 2 runs (9 atoms, 150 k-points, spin-polarised): 33 s (bands at 19 k-points) and 73 s (bands at 55 k-points) on 16 vCPUs (Intel Xeon).", "r²SCAN+rVV10 single point with band energies (9 atoms, 36 k-points, bands at 17 k-points, spin-polarised): 1.7 min on 4 vCPUs (Intel Xeon).", "r²SCAN+rVV10+SOC single point with band energies (9 atoms, 36 k-points, bands at 17 k-points): 2.0 min on 16 vCPUs (Intel Xeon).", "Together these used 12 vCPU-hours."]}}